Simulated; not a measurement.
{"formula": "Pd5AgAu12", "space_group": "C2/m", "property": "electric field gradients and quadrupole couplings", "method": {"name": "r²SCAN", "program": "dft", "known_error": "In our tests on 74 crystals, 83 quadrupole couplings of various elements lay typically 10% from the measured ones, and within 25% four times in five, though small ones can be far off."}, "notes": ["Spin–orbit coupling is left out, which can move the gradients at and beside Au. In our tests it moved some heavy elements' by next to nothing, and Bi's in Bi₂Se₃ by over half."], "caution": "Some of these results are doubtful; see the notes after them.", "values": {"sites": null}, "structure": {"cell": {"a": 14.862, "b": 8.616, "c": 4.953, "beta": 108.46}, "sites": [["Pd", "2a", 0, 0, 0], ["Pd", "4i", 0.1664, 0, 0.4975], ["Pd", "4i", 0.3334, 0, 0.9976], ["Ag", "2d", 0, 0.5, 0.5], ["Au", "4g", 0, 0.3333, 0], ["Au", "4h", 0, 0.1634, 0.5], ["Au", "8j", 0.1665, 0.1648, 0.9981], ["Au", "8j", 0.1674, 0.3347, 0.5006]], "relaxed_in": "r²SCAN", "starting_structure": "a calculated one from the Alexandria database"}, "ground_state": {"method": "r²SCAN", "program": "dft", "energy_above_hull_meV_per_atom": 5, "magnetic_order": "none"}, "notes_on_the_results": {"notes": ["The gradients are for atoms at rest. Vzz is the tensor's principal value of largest size, in 10²¹ V/m², and η its asymmetry. C_Q is the size of eQVzz/h, for ¹⁹⁷Au, which has spin 3/2 and Q = +547 mb (Stone, IAEA, INDC(NDS)-0833, 2021). A site's number counts its element's sites in the structure's order. None is given as a value, since a gradient at Au didn't settle.", "At Au1, Vzz = +4.38 at 31° to its shortest bond (to Ag) and η = 0.01, so ¹⁹⁷Au has C_Q = 57.9 MHz and its NQR line at 29.0 MHz. A coarser mesh of k-points changes it by 10%.", "At Au2, Vzz = +2.14 along b (along its bonds to Ag and Au) and η = 0.39, so ¹⁹⁷Au has C_Q = 28.2 MHz and its NQR line at 14.5 MHz. A coarser mesh of k-points changes it by 21%.", "The gradient at Au3 didn't settle, since its Vzz of about −1.12 changes by 0.43 on a coarser mesh of k-points.", "At Au4, Vzz = +3.44 at 50° to its shortest bond (to Pd) and η = 0.56, so ¹⁹⁷Au has C_Q = 45.5 MHz and its NQR line at 23.9 MHz. A coarser mesh of k-points changes it by 12%.", "By Löwdin's projections, Au1's d orbitals hold 9.77 electrons, and dxy + dx²−y² − (dxz + dyz)/2 − dz² is −0.01, with z along the axis of Vzz; Au2's d orbitals hold 9.76 electrons, and dxy + dx²−y² − (dxz + dyz)/2 − dz² is 0.00, with z along the axis of Vzz; Au4's d orbitals hold 9.76 electrons, and dxy + dx²−y² − (dxz + dyz)/2 − dz² is 0.00, with z along the axis of Vzz. These counts move charge from anions to cations, so they compare only between sites with like neighbours, and to about 0.03 electron. A positive imbalance makes Vzz more positive, but uneven p orbitals, which aren't counted, often outweigh it.", "Vzz at other sites: Pd1 −1.40, Pd2 −1.50, Pd3 −0.61, Ag +1.10 (with η = 0.90, so of unsure sign). Vzz at Pd is unsure, since it changes much with the k-points.", "At another element's site that isn't called unsure, a coarser mesh of k-points may change the gradient by up to a quarter, or by 0.04 × 10²¹ V/m² where it is small."]}, "run_times": {"this_property": ["r²SCAN single point with electric field gradients, 2 runs (18 atoms, 800 eV cutoff): 81 s (600 k-points) and 92 s (300 k-points) on 16 vCPUs.", "r²SCAN single point (18 atoms, 784 k-points): 8.7 min on 16 vCPUs (Intel Xeon).", "Together these used 3.1 vCPU-hours."]}}